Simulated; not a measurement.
{"formula": "Rb3CePu2Te6", "space_group": "C2/m", "property": "electric field gradients and quadrupole couplings", "method": {"name": "r²SCAN+rVV10", "program": "dft", "known_error": "In our tests on 74 crystals, none a known magnet or with a U, 83 quadrupole couplings lay typically 10% from the measured ones, but small ones can be far off, and in four salts with nearly degenerate d orbitals Fe's Mössbauer splittings were mostly 1.6 to 3 times too large."}, "notes": ["The gradients are for atoms at rest. Vzz is the tensor's principal value of largest size. A coupling is the size of eQVzz/h, for the isotope's tabulated quadrupole moment Q (Stone, IAEA, INDC(NDS)-0833, 2021). A site's number counts its element's sites in the structure's order.", "Spin–orbit coupling is left out, which can move the gradients at and beside Ce, Pu and Te. In our tests it moved some heavy elements' by next to nothing, and Bi's in Bi₂Se₃ by over half.", "The remaining notes are on the crystal's structure and ground state.", "r²SCAN leaves the 4f electron of trivalent Ce at the Fermi level, which can make an insulator a metal. A partly filled 4f shell has several states in r²SCAN, and a calculation can end in one that is up to 0.1 eV per atom above the lowest.", "A partly filled 5f shell has several states in r²SCAN, and a calculation can end in one that is up to 0.1 eV per atom above the lowest, with another gap and another ranking of the magnetic orders.", "Spin–orbit coupling, which is left out, splits the 5f bands of plutonium, and may change the band gap markedly.", "Beside the open 4f shell of trivalent Ce, Eu or Yb, the gap in r²SCAN+rVV10 usually opens at the 4f levels, and was 4 to 8 times too narrow in our tests on five oxides.", "r²SCAN+rVV10 can choose the wrong magnetic order, or give one to a crystal that really has none."], "caution": "The crystal's structure or ground state is in some doubt; see the notes after the results.", "structure": {"cell": {"a": 8.032, "b": 13.89, "c": 8.794, "beta": 107.66}, "sites": [["Rb", "2a", 0, 0, 0], ["Rb", "4g", 0, 0.3345, 0], ["Ce", "2d", 0, 0.5, 0.5], ["Pu", "4h", 0, 0.1668, 0.5], ["Te", "4i", 0.2313, 0, 0.7049], ["Te", "8j", 0.2371, 0.3314, 0.7054]], "relaxed_in": "r²SCAN+rVV10", "starting_structure": "a calculated one from the Alexandria database"}, "values": {"sites": {"Rb1": {"Vzz_1e21_V_per_m2": -2.9, "asymmetry": 0.06, "Vzz_axis": "at 42° to its shortest bond (to Te)", "isotope": "87Rb", "quadrupole_coupling_size_MHz": 9.36, "highest_NQR_line_MHz": 4.68}, "Rb2": {"Vzz_1e21_V_per_m2": -2.9, "asymmetry": 0.02, "Vzz_axis": "at 46° to its shortest bond (to Te)", "isotope": "87Rb", "quadrupole_coupling_size_MHz": 9.37, "highest_NQR_line_MHz": 4.69}, "Ce": {"Vzz_1e21_V_per_m2": null}, "Pu": {"Vzz_1e21_V_per_m2": null}, "Te1": {"Vzz_1e21_V_per_m2": -1.91, "asymmetry": 0.2}, "Te2": {"Vzz_1e21_V_per_m2": -1.9, "asymmetry": 0.14}}}, "ground_state": {"method": "r²SCAN+rVV10", "program": "dft", "energy_above_hull_meV_per_atom": 0, "magnetic_order": "antiferromagnetic"}, "notes_on_the_results": {"notes": ["In 10²¹ V/m², Vzz comes out as +1.87 (asymmetry 0.03) at Ce and +8.58 (asymmetry 0.42) at Pu. That isn't given as a value, since the f shell may be partly filled, and this calculation can't be relied on for which of its orbitals are filled.", "The gradients are those of the magnetic state, whose order, uneven filling of the orbitals or slight distortion can give a site a gradient or an asymmetry that the structure's symmetry forbids. Where it makes a site's atoms differ, the largest is given. Vzz runs from +5.97 to +8.58 at Pu, from −1.91 to +1.47 at Te1 and from −1.90 to +1.88 at Te2. An NQR line leaves out the hyperfine field of that order, which would split it.", "The remaining notes are on the crystal's structure and ground state.", "The ground state's moments on plutonium are the spins alone, without the orbital moments that spin–orbit coupling brings. The real moments on plutonium, and their order, may be quite different, or they may vanish."]}, "run_times": {"this_property": ["r²SCAN+rVV10 single point with electric field gradients (24 atoms, 48 k-points, spin-polarised): 1.7 h on 16 vCPUs (Intel Xeon)."]}}